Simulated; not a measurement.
{"formula": "RbSrVBr6", "space_group": "P-31c", "property": "orbital make-up of the electronic states", "method": {"name": "r²SCAN+U+rVV10 (U = 1 eV on V), with Löwdin's projections of the states", "program": "our DFT code", "known_error": "In our tests on eleven compounds of Cr to Ni, VASP's U, which acts on other orbitals than our DFT code's, gave the d states 1 to 9 points more of the valence edge, in one made the lowest empty state another band's, and moved the d states' centre up by up to 0.4 eV and the anion's p down by up to 0.6 in the five where those were compared, while another choice of orbitals often changes a share by 10 to 60% of itself."}, "notes": ["Our DFT code projects the states on free atoms' orbitals, made orthogonal by Löwdin's method, and our own script averages over energy, so counts and shares are approximate.", "A shell's centre is the mean energy of the middle 80% of its filled states, over all its element's atoms, and its marks are the means around their 10% and 90% points. Its count includes its share of the bonds, so a formally empty shell has one too.", "Energies are from the valence-band top, and states are counted down to −17 eV. A shell may have gaps between its marks, so its centre is a mean and needn't be a level. Weight in a distant band can pull a mark far out, and the centre too.", "The U lowers the filled states of the shell that it acts on and raises the empty ones, so these figures depend on its size.", "The shares of the highest filled and the lowest empty state are means over any states that are degenerate with them. Those within 0.3 eV can differ, since a flatter band nearby can outweigh that state.", "The rest of the states lies in shells that aren't named, such as most elements' outer s, or in no orbital, as between the atoms. Most metals' empty p shells aren't projected on, so their neighbours' counts and shares take in part of that weight.", "The empty d shell of Sr is projected on for the shares, and not for the counts.", "The d shell of Sr is wide enough to take in part of the neighbours' states, so its weight in the filled states can be too high.", "These states are calculated without spin–orbit coupling, which would split Br 4p and Rb 4p.", "The remaining notes are on the crystal's structure and ground state.", "In our tests on five chlorides and bromides, the gap in r²SCAN with a U was up to 1.5 eV too narrow.", "r²SCAN+U+rVV10 can choose the wrong magnetic order, or give one to a crystal that really has none."], "caution": "The crystal's structure or ground state is in some doubt; see the notes after the results.", "structure": {"cell": {"a": 7.415, "c": 13.626}, "sites": [["Rb", "2b", 0, 0, 0], ["Sr", "2c", "1/3", "2/3", 0.25], ["V", "2d", "2/3", "1/3", 0.25], ["Br", "12i", 0.0477, 0.392, 0.6397]], "relaxed_in": "r²SCAN+U+rVV10 (U = 1 eV on V)", "starting_structure": "a calculated one from the Alexandria database"}, "values": {"filled_shells": {"Rb 4p": {"electrons_per_atom": 6.0, "centre_eV": -9.3, "lower_mark_eV": -9.3, "upper_mark_eV": -9.3}, "V 3d": {"electrons_per_atom": 3.4, "centre_eV": -1.56, "lower_mark_eV": -3.2, "upper_mark_eV": -0.1}, "Br 4p": {"electrons_per_atom": 5.6, "centre_eV": -1.56, "lower_mark_eV": -2.8, "upper_mark_eV": -0.5}}, "shares_within_0.3_eV_of_the_valence_band_top_percent": {"V 3d": 59, "Br 4p": 39, "Sr 4d": 1, "the rest": 1}, "shares_within_0.3_eV_of_the_conduction_band_bottom_percent": {"V 3d": 86, "Br 4p": 12, "the rest": 1}, "shares_of_the_highest_filled_state_percent": {"V 3d": 56, "Br 4p": 43, "Sr 4d": 1, "the rest": 1}, "shares_of_the_lowest_empty_state_percent": {"V 3d": 89, "Br 4p": 8, "Sr 4d": 1, "the rest": 2}, "other_spins_edge_below_the_valence_band_top_eV": 0.43, "other_spins_edge_above_the_conduction_band_bottom_eV": 1.26, "top_and_bottom_have_opposite_spins": false}, "ground_state": {"method": "r²SCAN+U+rVV10", "program": "our DFT code", "energy_above_hull_meV_per_atom": 72, "magnetic_order": "ferromagnetic", "kind_of_order_is_decided_in_this_method": false}, "notes_on_the_results": {"notes": ["The highest energy at which Rb 4p holds most of the states is −9.24 eV, and the next band begins 5.60 eV above that.", "The remaining notes are on the crystal's structure and ground state.", "The magnetic order is undecided, since the lowest states are too close to rank with confidence. The spins lie 7.4 Å or more apart and hardly couple, so they would be paramagnetic at all but the lowest temperatures.", "The electrons with a U may settle in several states, and this is the lowest that a search found in this cell."]}, "run_times": {"this_property": ["Our DFT code, r²SCAN+U+rVV10 single point with density of states, 2 runs (18 atoms, 48 k-points, 324-point k-mesh for the density of states, spin-polarised): 87 to 93 s each on 16 vCPUs (Intel Xeon).", "Of these, the runs added for the analysis of the shells (methods run: r²SCAN+U+rVV10) used 25 vCPU-minutes.", "Of these, the runs added for the analysis of the band edges (methods run: r²SCAN+U+rVV10) used 23 vCPU-minutes.", "A calculation may also rest on runs that weren't added for it."]}}